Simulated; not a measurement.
{"kind": "the pinning of a ferroelectric domain wall by a point defect", "material": "BaTiO₃", "phase": "the tetragonal perovskite (P4mm), whose non-polar parent is cubic", "condition": "a bulk crystal with a and b held at SrTiO₃'s measured lattice constant (doi:10.1007/s002690000103) and c relaxed, as in an epitaxial film", "wall": "180° wall on (100)", "defect": "a vacancy of Ba paired with a vacancy of O, neutral", "site": "at (0, 0, 0) and (−0.5, −0.5, 0) of the non-polar parent's cell", "method": "Plane-wave PAW DFT at 0 K, with no applied field and no zero-point energy, in our DFT code, whose builds are named with the runs below. The main method is r²SCAN+rVV10, on whose forces the structures were relaxed. The periodic cell has 180 sites and two walls, and is 35 Å long. Its vectors are held at the clean cell's, midway through a step. The defect repeats every 7.8 Å along the wall, one to 65 Å², and every energy is for that area. One wall was put at 4 places, 3.9 Å apart. At each, the defect began on its own site, wherever the switching had carried that, and its diffusion wasn't searched. Deep in a domain the defect lies 10.7 Å or more from either wall. Each time DFT relaxed it, the learned potential PET-MAD then relaxed 11 shaken copies, and DFT tried the lowest other forms that it found, and those from the wall's other places, if any. A wall's stated distance leaves out any slide or lean of under a fifth of a step. At its lowest place, the host's moves and any empty site count from a clean cell whose wall lies only about there, which can shift them by 0.1 Å or more. A climbing elastic band joins each place to the next. It began on the clean wall's path, and on another too where PET-MAD found a lower one from other orders of the moving rows. The wall was held flat, so that all the rows of atoms in one plane reverse together, and PET-MAD proposed the band's steps. A wall that moves row by row meets lower barriers. The values in r²SCAN, PBEsol, LDA and HSE06 are single points on the main method's structures, which tend to agree better than separate relaxations would. In one test such points' barriers in the LDA and HSE06 changed by 15 mJ/m² with the cell's length, or about a fifth of a typical 180° wall's. Our DFT code's energies are on a shifted 3×3×1 k-mesh, where the relaxations and the images of the bands had 2×2×1, at a cutoff of 540 eV (510 in HSE06). Its search for lower electronic states was on for each of those points, which were closed shells, without spin.", "numerical_checks": "For 55 cases in AlN, GaN and ZnO, a cell of 1.5 or 2 times the area, with longer columns, changed 54 bindings by 0.012 eV on average (7% of their mean size, and 0.15 eV at most, though some under 0.04 eV rose by half or more), and one by 0.22 eV, or 46% (GaN's N vacancy with a charge of +3, which took another form in the wider cell). But the barrier through the defect, less the clean wall's, fell in 46 of the 47 that have one, on average by about 100% of its mean size, and in nine enough to change its sign. For three defects in PbTiO₃, at 2.25 times the area, those two changes were 27% and 87%. For six at HfO₂'s Pbca wall, at twice the area, they were 7% and 104%, and for a charged vacancy the second changed sign. At another of HfO₂'s (010) walls three bindings fell by 8 to 38%, most for a charged vacancy that had held the wall partway through a step. So barriers, and such bindings, hold only for the cell that is named. Other walls of fluorites, and the niobates, hadn't been compared so. In 16 cases VASP's bindings on the same structures differed by 4% on average. Three times as many shaken copies changed none of 15 defects in AlN, HfO₂ and PbTiO₃ by over 1 meV, but shakes can miss a lower form altogether. Only fluorites can have had such starts, and the method says if they did. ", "series": ["The 180° wall on (100), in BaTiO₃, a bulk crystal with a and b held at SrTiO₃'s measured lattice constant (doi:10.1007/s002690000103) and c relaxed, as in an epitaxial film, with a defect at (0, 0, 0) and (−0.5, −0.5, 0) of the non-polar parent's cell, in a supercell of 180 sites, changing the defect"], "lab_check": "No measured barrier or binding energy was found, nor any directly measured wall energy, so those are unchecked. The check on walls' widths was missed. In the main method PbTiO₃'s 90° wall has a width 2ξ of 3.5 Å, against 10 to 15 Å imaged at room temperature (65 to 77% less), and its energy of 70 mJ/m² is 40% above an estimate from those images (both as quoted in arXiv:cond-mat/0109257). Its 180° wall on SrTiO₃'s lattice goes from −90% to +90% in 1.4 cells, against 2 to 3 (arXiv:2209.01912). BaTiO₃'s 90° wall couldn't be compared, since its unstrained tetragonal phase is unstable at 0 K. PbTiO₃'s c/a is 1.086 in the main method and 1.167 in plain r²SCAN, against 1.064 at room temperature (2 and 10% more; doi:10.1107/S2052520616005114). Fe paired with an oxygen vacancy pins walls more than Nb does, as the hardening of PZT suggests (PMC5458888).", "frame": "The wall lies in the xy plane, with the domain A above it and B below, and a step moves it upwards, so that B grows. From the non-polar parent, A's cations are shifted against its anions towards +x, and B's towards −x, and at a 90° wall both towards +z as well. A row is a line of atoms along x.", "meanings": "The binding energy is how far the lowest of the wall's places lies below the defect deep in the domain that it prefers. It's about zero or negative for a defect that repels the wall. The highest climb is the largest rise from any place to a later one as the wall passes, where steps beyond those calculated are taken to have the clean barrier.", "binding_energy_eV": {"r²SCAN+rVV10": 0.051, "r²SCAN": 0.052, "PBEsol": 0.055, "LDA": 0.061, "HSE06": 0.059}, "energy_deep_in_B_less_that_deep_in_A_eV": {"r²SCAN+rVV10": 0.0, "r²SCAN": 0.0, "PBEsol": 0.0, "LDA": 0.0, "HSE06": 0.0}, "clean_wall's_barrier_eV": {"r²SCAN+rVV10": 0.321, "r²SCAN": 0.337, "PBEsol": 0.335, "LDA": 0.378, "HSE06": 0.435}, "barrier_of_the_step_through_the_defect_upwards_and_downwards_eV": {"r²SCAN+rVV10": [0.177, 0.189], "r²SCAN": [0.183, 0.196], "PBEsol": [0.185, 0.197], "LDA": [0.207, 0.222], "HSE06": [0.226, 0.24]}, "highest_climb_to_pass_the_defect_upwards_and_downwards_eV": {"r²SCAN+rVV10": [0.403, 0.373], "r²SCAN": [0.418, 0.389], "PBEsol": [0.411, 0.391], "LDA": [0.457, 0.439], "HSE06": [0.521, 0.494]}, "agreement": "The methods agree on the sign of the defect's binding energy to the wall, and span 16% of the largest value. The methods agree on the sign of the barrier of the step through the defect, as the mean of its two directions, less the clean wall's, and span 32% of the largest value. The methods agree on the sign of the highest climb to pass the defect, in the harder direction, less the clean wall's barrier, and span 12% of the largest value.", "as_the_wall_passes": {"states": ["defect deep in A", "wall 6.8 Å below the pair's middle", "top of band 1", "wall 2.9 Å below the pair's middle", "top of band 2", "wall 1.0 Å above the pair's middle", "top of band 3", "wall 4.8 Å above the pair's middle", "defect deep in B"], "energies_eV": {"r²SCAN+rVV10": [0.0, -0.003, 0.263, -0.039, 0.138, -0.052, 0.352, 0.0, 0.0], "r²SCAN": [0.0, -0.003, 0.276, -0.04, 0.144, -0.052, 0.366, 0.0, 0.0], "PBEsol": [0.0, -0.003, 0.274, -0.043, 0.141, -0.056, 0.356, -0.001, 0.0], "LDA": [0.0, -0.003, 0.311, -0.047, 0.16, -0.061, 0.396, -0.001, 0.0], "HSE06": [0.0, -0.003, 0.36, -0.045, 0.181, -0.059, 0.462, 0.0, 0.0]}}, "in_r²SCAN+rVV10": {"clean_wall_energy_mJ_per_m2": 18, "single_domain": {"lattice_Å": {"a": 3.905, "c": 4.159}, "tensile_stress_GPa": {"a": -4.9, "c": 0.0}, "change_of_polarisation_as_the_wall_passes_by_Berry_phases_µC_per_cm2": 86.8}, "deep_in_A": {"a vacancy of Ba": {"distances_of_the_nearest_counter_ions_from_the_empty_site_Å": [2.76, 2.77, 2.78, 2.78, 2.82, 2.83]}, "a vacancy of O": {"distances_of_the_nearest_counter_ions_from_the_empty_site_Å": [2.19, 2.42, 2.76, 2.8, 2.81, 4.18]}, "from_the_first_part_to_the_second_Å": [-0.18, 1.95, -1.95], "furthest_move_of_a_host_atom": "Ti, by 0.36 Å"}, "deep_in_B": {"a vacancy of Ba": {"distances_of_the_nearest_counter_ions_from_the_empty_site_Å": [2.76, 2.77, 2.78, 2.78, 2.82, 2.83]}, "a vacancy of O": {"distances_of_the_nearest_counter_ions_from_the_empty_site_Å": [2.18, 2.42, 2.76, 2.8, 2.81, 4.18]}, "from_the_first_part_to_the_second_Å": [0.18, 1.95, -1.95], "furthest_move_of_a_host_atom": "Ti, by 0.36 Å"}, "at_the_lowest_of_the_wall's_places": {"a vacancy of Ba": {"distances_of_the_nearest_counter_ions_from_the_empty_site_Å": [2.76, 2.77, 2.78, 2.82, 2.85, 2.86]}, "a vacancy of O": {"distances_of_the_nearest_counter_ions_from_the_empty_site_Å": [2.19, 2.41, 2.76, 2.8, 2.81, 4.18]}, "from_the_first_part_to_the_second_Å": [0.12, 1.95, -1.96], "furthest_move_of_a_host_atom": "Ti, by 0.36 Å"}}, "from_the_last_filled_level_to_the_first_empty_one_on_the_k-mesh_deep_in_A_deep_in_B_and_at_the_lowest_place_eV": {"r²SCAN+rVV10": [2.49, 2.49, 2.49], "HSE06": [3.59, 3.58, 3.59], "with_the_walls_and_no_defect": {"r²SCAN+rVV10": 2.52, "HSE06": 3.63}}, "structure_in_r²SCAN+rVV10": {"about": "The atoms within 3.9 Å of the first-named part of the defect at the lowest of the wall's places, in Å from it.", "atoms": ["O 0.059 -1.940 -1.968", "O -0.073 1.966 1.953", "O -0.057 -1.976 1.960", "O 2.026 1.959 -0.080", "O -2.054 0.040 -1.971", "O 2.073 -0.010 1.964", "O -2.090 1.957 -0.051", "O -2.099 -1.995 0.004", "O 2.110 0.029 -1.984", "O -2.148 -0.008 1.969", "O 2.131 -2.000 -0.039", "Ti 1.853 -1.844 -1.877", "Ti -1.853 -1.899 1.914", "Ti -1.857 1.924 1.904", "Ti -2.125 -1.866 -1.893", "Ti 2.153 -1.909 1.944", "Ti 2.157 1.936 1.927", "Ti -2.292 1.972 -1.914", "Ti 2.308 1.982 -1.906", "Ba 0.070 0.002 3.865", "Ba 0.030 -3.873 0.035", "Ba -0.040 -0.005 -3.890"]}, "notes_on_the_results": {"doubts": ["Deep in A the defect shifted 1 of the rows beside it by over a third of a reversal.", "Deep in B the defect shifted 1 of the rows beside it by over a third of a reversal."]}, "run_times": ["r²SCAN+rVV10 relaxation of the unit cell in our DFT code, with starts or steps proposed by the learned potential PET-MAD, and its Berry phases, 2 runs (5 atoms): 30 to 33 s each on 8 vCPUs (AMD EPYC).", "r²SCAN+rVV10 relaxations and elastic bands of a clean wall in our DFT code, with starts or steps proposed by the learned potential PET-MAD (45 atoms): 736 s on 8 vCPUs (AMD EPYC).", "r²SCAN+rVV10 single points in our DFT code, with a search for lower electronic states (45 atoms): 212 s on 8 vCPUs (AMD EPYC).", "r²SCAN+rVV10 relaxations and elastic bands of the clean wall in the defect's cell, in our DFT code, with starts or steps proposed by the learned potential PET-MAD (180 atoms): 3,442 s on 16 vCPUs (AMD EPYC).", "r²SCAN+rVV10 relaxations of the defect with the wall at one place, in our DFT code, with starts or steps proposed by the learned potential PET-MAD, 6 runs (178 atoms): 356 to 786 s each on 16 vCPUs (AMD EPYC, Intel Xeon).", "r²SCAN+rVV10 relaxations in our DFT code, where the defect's forms at the wall's places differed, from each other's: 20 s on 16 vCPUs (Intel Xeon).", "r²SCAN+rVV10 elastic bands of one step of the wall, in our DFT code, with starts or steps proposed by the learned potential PET-MAD, 3 runs (178 atoms): 698 to 2,421 s each on 16 vCPUs (AMD EPYC, Intel Xeon).", "r²SCAN+rVV10 single points in our DFT code, with a search for lower electronic states, 2 runs (178 to 180 atoms): 2,652 to 3,753 s each on 16 vCPUs (AMD EPYC 9755, Intel Xeon).", "r²SCAN single points in our DFT code, with a search for lower electronic states, 2 runs (178 to 180 atoms): 2,576 to 3,114 s each on 16 vCPUs (Intel Xeon, Intel Xeon 6975P-C).", "PBEsol single points in our DFT code, with a search for lower electronic states, 2 runs (178 to 180 atoms): 1,127 to 1,130 s each on 16 vCPUs (AMD EPYC 9755, Intel Xeon).", "LDA single points in our DFT code, with a search for lower electronic states, 2 runs (178 to 180 atoms): 327 to 934 s each on 16 vCPUs (AMD EPYC, Intel Xeon 6975P-C).", "HSE06 single points in our DFT code, with a search for lower electronic states, 2 runs (178 to 180 atoms): 205 to 361 s each on one H100."]}